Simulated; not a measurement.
{"formula": "Cd2Mn3O8", "space_group": "C2/m", "property": "surface energy and band edges", "of": {"face": "(1 1 0)", "termination": "O, with O at 0.36 Å and Cd at 0.60 Å beneath it as cut"}, "method": {"name": "r²SCAN+U (U = 1.7 eV on Mn) on a slab, with HSE06 for the band edges that are marked so", "program": "dft", "known_error": "Magnets with a gap are untested, and on ten faces of other crystals ionisation energies were on average 0.8 eV too low in r²SCAN and 0.4 eV off in HSE06, and up to 1.7 and 1.1 too low. No slab in those tests had a U."}, "notes": ["The slab was started in the crystal's magnetic order, and no other was tried at the face.", "The band edges are the crystal's own, and leave out the face's states in the gap.", "The moments are sizes, for each element's outermost atoms, however deep those lie. Each is within a sphere whose radius is about 0.4 of its atom's shortest bond, so a change in that bond at the face changes the value by that alone.", "The cut breaks 6.9 Cd–O (2.22 Å) and 6.9 Mn–O (1.86 Å) bonds per nm², for the two new faces together.", "With a U, the d or f electrons at a face may have several states, and no other was sought.", "The slab is bare and stoichiometric. A learned potential (PET-OMat) chose its cut and starting positions, from which r²SCAN+U relaxed it, with its middle held. A reconstruction may have been missed.", "The remaining notes are on the crystal's structure and ground state.", "In our tests on oxides, the gap in r²SCAN with a U missed measured ones by 0.5 eV on average, and was about as often too wide as too narrow.", "r²SCAN+U can choose the wrong magnetic order, or give one to a crystal that really has none."], "caution": "The crystal's structure or ground state is in some doubt; see the notes after the results.", "values": {"surface_energy_J_per_m2": 1.25, "ionisation_energy_eV": 6.48, "electron_affinity_eV": 4.69, "ionisation_energy_hse06_eV": 7.29, "electron_affinity_hse06_eV": 4.28, "gap_at_face_eV": 1.2, "filled_surface_states_above_valence_top_eV": 0.33, "empty_surface_states_below_conduction_bottom_eV": 0.26, "tensile_surface_stress_averaged_over_directions_N_per_m": 1.2, "outer_atoms_move_out_from_slab_middle_A": {"O": -0.06}, "moment_within_spheres_of_topmost_atoms_μB": {"Mn": 2.41}, "their_moment_within_spheres_in_the_crystal_μB": {"Mn": 2.6}}, "structure": {"cell": {"a": 10.789, "b": 5.817, "c": 4.944, "beta": 109.08}, "sites": [["Cd", "4i", 0.2789, 0, 0.8394], ["Mn", "2a", 0, 0, 0], ["Mn", "4h", 0, 0.2585, 0.5], ["O", "4i", 0.0973, 0, 0.4013], ["O", "4i", 0.3966, 0, 0.5483], ["O", "8j", 0.1027, 0.2225, 0.8891]], "relaxed_in": "r²SCAN+U (U = 1.7 eV on Mn)", "starting_structure": "a measured one from the Crystallography Open Database", "slab": {"atoms": 52, "thickness_A": 20.2, "surface_cell": {"a": 4.94, "b": 6.13, "gamma": 106.7}}}, "ground_state": {"method": "r²SCAN+U", "program": "dft", "energy_above_hull_meV_per_atom": 0, "magnetic_order": "ferromagnetic", "kind_of_order_is_decided_in_this_method": false}, "notes_on_the_results": {"notes": ["The remaining notes are on the crystal's structure and ground state.", "The magnetic order is undecided, since the lowest states are too close to rank with confidence.", "The gap depends on the order: in r²SCAN+U and on the same k-points, another state, with opposed spins and no net moment, has a gap that is 0.27 eV wider."]}, "run_times": {"this_property": ["The learned potential PET-OMat, first guess at the structure, which DFT may not use (13 atoms): 9 s on 4 vCPUs (AMD EPYC).", "The learned potential PET-OMat, screening and relaxations of candidate slabs, 4 runs: from 83 s (at most 96 atoms, 1 face) to 5.7 min (at most 96 atoms, 15 faces) on 16 vCPUs, summing to 10 min.", "r²SCAN+U relaxation in a fixed cell (39 atoms, 12 k-points, spin-polarised, cell with vacuum, 4 steps): 52 s on 4 vCPUs (AMD EPYC 9R45).", "r²SCAN+U single point, 2 runs (spin-polarised): 23 s (13 atoms, 100 k-points) and 55 s (39 atoms, 20 k-points, cell with vacuum) on 4 vCPUs.", "r²SCAN+U relaxation in a fixed cell, 5 runs (spin-polarised, cell with vacuum): from 23 s (52 atoms, 12 k-points, 2 steps) to 1.7 min (65 atoms, 16 k-points, 5 steps) on 16 vCPUs, summing to 4.5 min.", "r²SCAN+U single point, 10 runs (spin-polarised): from 8 s (13 atoms, 200 k-points) to 65 s (52 atoms, 20 k-points, cell with vacuum) on 16 vCPUs, summing to 5.8 min.", "r²SCAN+U single point, 2 runs (13 atoms, spin-polarised): 30 s (96 k-points) and 41 s (100 k-points) on 4 vCPUs (Intel Xeon).", "r²SCAN+U single point with band energies, 3 runs (spin-polarised, cell with vacuum): from 71 s (52 atoms, 20 k-points, bands at 29 k-points) to 2.2 min (65 atoms, 25 k-points, bands at 26 k-points) on 16 vCPUs (AMD EPYC), summing to 5.0 min.", "r²SCAN+U single point with band energies (13 atoms, 48 k-points, bands at 1 k-point, spin-polarised): 20 s on 4 vCPUs (Intel Xeon).", "HSE06 single point with band energies (13 atoms, 48 k-points, bands at 5 k-points, spin-polarised): 35 s on 16 vCPUs (AMD EPYC).", "HSE06 single point, 3 runs (39 atoms, spin-polarised, cell with vacuum): from 94 s (6 k-points) to 3.2 min (9 k-points) on 16 vCPUs (AMD EPYC), summing to 6.9 min.", "Together these used 9.1 vCPU-hours.", "These runs were for 3 cuts of its faces together."]}}